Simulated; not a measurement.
{"material": "Na(110) on Re-ended ReB₂(0001) (rhenium diboride structure)", "family": "metal films on borides", "design": {"metal": "Na(110)", "substrate": "ReB2(0001):Re"}, "interface": "Na(110) on Re-ended ReB₂(0001) (rhenium diboride structure)", "metal_structure": "bcc", "model": "A clean film on a clean face, at 0 K. It is strained to a common cell with at least six of its atoms to a layer, and never to a smaller one or a multiple of that, even where the two lattices match, so it usually meets the face at many different sites. The work of adhesion is the work to part them, or twice the metal's surface energy if that is less. The contact angle follows from it by the Young–Dupré equation.", "method": "r²SCAN+rVV10 with PAW at 450 eV, in the DFT code. The learned potential PET-MAD searched for the face's reconstruction and the film's placing, and DFT relaxed the lowest that it found, with the ceramic's lower half held and the film's outer layers rigid. There is no dipole correction. Each material's crystal and surface energy, and an insulator's band edges, were calculated once beforehand, and aren't among this design's timed runs.", "check_against_measurements": {"summary": "The work of adhesion was compared with published wetting, mostly read at second hand (Samsonov 1973, Passerone 2006 and 2007, and others). Nearly all is of liquid drops, whose works were divided by 0.78, the median ratio of the liquids' measured tensions to the calculated surface energies. On 18 pairs, changes were 1.21 J/m² off, against 1.36 for predicting none. All 18 were calculated to wet fully, though 13 were measured at over 90°, perhaps on oxidised faces. Each value is then twice the metal's surface energy, whatever the substrate. With one disputed pair, Cu on TiB₂, the method is no better than predicting no change. The height is unchecked. Those pairs are all on TiB₂, ZrB₂ and HfB₂, so the other borides are unchecked, as are films of Sb, Bi and compounds.", "properties": {"work of adhesion": {"bar": "missed, with an error in a change of 1.21 J/m² where at most 0.45 was allowed, and 55% of signs right where 80% were needed", "least_change_taken_as_resolved": "1.3 J/m²"}}}, "known_limit": "The work to part is the strained film's, while the metal's surface energy is the unstrained one. The contact angle, the cap on the work of adhesion and any interface energy therefore mix the two, and may be biased where the strain changes the film's area by over 5%, as it does in this cell. The size of that bias wasn't calculated.", "warnings": ["This face's ending names its highest atoms, or an ionic crystal's highest cation, which needn't make up its whole outer plane."], "work_of_adhesion_J_per_m2": 0.53, "work_to_part_J_per_m2": 1.34, "work_to_part_before_sides_relax_J_per_m2": 1.37, "work_to_part_by_PET_MAD_J_per_m2": 1.5, "given_back_as_sides_relax_J_per_m2": {"film": 0.02, "ceramic": 0.01}, "contact_angle_degrees": 0, "metal_surface_energy_J_per_m2": 0.26, "ceramic_surface_energy_mean_of_both_faces_J_per_m2": 4.27, "first_layer_above_highest_ceramic_atom_angstrom": 2.79, "first_layer_to_nearest_ceramic_atom": {"Na–Re": {"least_angstrom": 2.99, "mean_angstrom": 3.07, "film_atoms": 6, "film_atoms_near_the_least": 6, "near_means_within_angstrom": 0.35}, "Na–B": {"least_angstrom": 4.2, "mean_angstrom": 4.34, "film_atoms": 6, "film_atoms_near_the_least": 6, "near_means_within_angstrom": 0.35}}, "in_the_top_angstrom_of_a_cell_of_the_bare_face": "1 Re", "area_angstrom2": 80.0, "film_principal_strains": [0.0651, -0.0012], "angle_as_laid_between_film_shortest_in_plane_bond_and_face_shortest_repeat_degrees": 19.1, "k_mesh": [3, 3, 1], "crystals": ["ReB₂ is indexed in P63/mmc, with a = 2.897 Å, c = 7.457 Å, as DFT relaxed it. It started from the Crystallography Open Database's entry 2310090, which PET-MAD relaxed first."], "structure_relaxed_by_PET_MAD": {"cell_angstrom": [[7.243, -2.509, 0.0], [2.897, 10.036, 0.0], [0.0, 0.0, 35.706]], "elements": ["Re", "Re", "Re", "Re", "Re", "Re", "Re", "Re", "Re", "Re", "Re", "B", "B", "B", "B", "B", "B", "B", "B", "B", "B", "B", "B", "B", "B", "B", "B", "B", "B", "B", "B", "B", "B", "Re", "Re", "Re", "Re", "Re", "Re", "Re", "Re", "Re", "Re", "Re", "B", "B", "B", "B", "B", "B", "B", "B", "B", "B", "B", "B", "B", "B", "B", "B", "B", "B", "B", "B", "B", "B", "Re", "Re", "Re", "Re", "Re", "Re", "Re", "Re", "Re", "Re", "Re", "B", "B", "B", "B", "B", "B", "B", "B", "B", "B", "B", "B", "B", "B", "B", "B", "B", "B", "B", "B", "B", "B", "Re", "Re", "Re", "Re", "Re", "Re", "Re", "Re", "Re", "Re", "Re", "B", "B", "B", "B", "B", "B", "B", "B", "B", "B", "B", "B", "B", "B", "B", "B", "B", "B", "B", "B", "B", "B", "Na", "Na", "Na", "Na", "Na", "Na", "Na", "Na", "Na", "Na", "Na", "Na", "Na", "Na", "Na", "Na", "Na", "Na", "Na", "Na", "Na", "Na", "Na", "Na"], "positions_angstrom": [[2.882, 6.689, 18.276], [5.82, 6.665, 18.265], [1.434, 4.145, 18.25], [4.318, 4.194, 18.265], [7.247, 4.171, 18.279], [7.244, -0.845, 18.26], [2.919, 1.685, 18.265], [5.801, 1.673, 18.27], [8.706, 6.715, 18.252], [4.337, 9.198, 18.269], [4.317, -0.864, 18.263], [8.69, 3.336, 16.862], [4.342, 5.859, 16.859], [7.235, 0.829, 16.844], [2.896, 3.341, 16.844], [5.789, 3.347, 16.868], [5.789, -1.668, 16.85], [1.455, 0.834, 16.864], [4.349, 0.826, 16.861], [7.252, 5.845, 16.858], [2.898, 8.358, 16.853], [5.786, 8.35, 16.856], [2.895, 6.688, 16.143], [5.794, 6.685, 16.138], [1.446, 4.177, 16.131], [4.344, 4.183, 16.138], [7.243, 4.176, 16.144], [7.242, -0.839, 16.134], [2.899, 1.668, 16.138], [5.791, 1.671, 16.14], [8.692, 6.689, 16.133], [4.345, 9.195, 16.139], [4.342, -0.84, 16.136], [8.691, 3.344, 14.632], [4.345, 5.853, 14.631], [7.241, 0.834, 14.627], [2.898, 3.343, 14.627], [5.794, 3.344, 14.634], [5.794, -1.674, 14.628], [1.45, 0.834, 14.631], [4.346, 0.834, 14.631], [7.244, 5.85, 14.631], [2.898, 8.361, 14.63], [5.794, 8.36, 14.63], [2.896, 6.689, 13.11], [5.793, 6.688, 13.111], [1.447, 4.18, 13.109], [4.345, 4.18, 13.111], [7.242, 4.18, 13.111], [7.242, -0.839, 13.109], [2.896, 1.67, 13.11], [5.792, 1.672, 13.11], [8.69, 6.689, 13.11], [4.344, 9.198, 13.11], [4.344, -0.838, 13.11], [8.69, 3.344, 12.397], [4.344, 5.853, 12.397], [7.241, 0.836, 12.395], [2.896, 3.344, 12.395], [5.793, 3.345, 12.398], [5.792, -1.674, 12.396], [1.447, 0.835, 12.397], [4.344, 0.835, 12.397], [7.241, 5.853, 12.397], [2.895, 8.362, 12.396], [5.793, 8.362, 12.397], [2.897, 6.691, 10.878], [5.794, 6.691, 10.878], [1.449, 4.182, 10.878], [4.346, 4.182, 10.878], [7.243, 4.182, 10.878], [7.243, -0.836, 10.878], [2.897, 1.673, 10.878], [5.794, 1.673, 10.878], [8.692, 6.691, 10.878], [4.346, 9.2, 10.878], [4.346, -0.836, 10.878], [8.692, 3.345, 9.368], [4.346, 5.854, 9.368], [7.243, 0.836, 9.368], [2.898, 3.345, 9.368], [5.795, 3.345, 9.368], [5.795, -1.673, 9.368], [1.449, 0.836, 9.368], [4.346, 0.836, 9.368], [7.243, 5.854, 9.368], [2.898, 8.363, 9.368], [5.795, 8.363, 9.368], [2.898, 6.69, 8.676], [5.795, 6.69, 8.676], [1.449, 4.182, 8.676], [4.346, 4.182, 8.676], [7.244, 4.182, 8.676], [7.244, -0.837, 8.676], [2.898, 1.672, 8.676], [5.795, 1.672, 8.676], [8.692, 6.69, 8.676], [4.346, 9.2, 8.676], [4.346, -0.837, 8.676], [8.693, 3.345, 7.167], [4.347, 5.854, 7.167], [7.244, 0.836, 7.167], [2.898, 3.345, 7.167], [5.795, 3.345, 7.167], [5.795, -1.673, 7.167], [1.45, 0.836, 7.167], [4.347, 0.836, 7.167], [7.244, 5.854, 7.167], [2.898, 8.363, 7.167], [5.795, 8.363, 7.167], [8.693, 5.017, 5.5], [4.347, 7.526, 5.5], [7.244, 2.508, 5.5], [2.898, 5.017, 5.5], [5.795, 5.017, 5.5], [5.795, -0.001, 5.5], [1.45, 2.508, 5.5], [4.347, 2.508, 5.5], [7.244, 7.526, 5.5], [2.898, 10.036, 5.5], [2.898, -0.001, 5.5], [7.244, 4.181, 5.547], [2.898, 6.69, 5.547], [5.796, 1.672, 5.547], [1.45, 4.181, 5.547], [4.347, 4.181, 5.547], [4.347, -0.837, 5.547], [7.244, -0.837, 5.547], [2.898, 1.672, 5.547], [5.796, 6.69, 5.547], [8.693, 6.69, 5.547], [4.347, 9.199, 5.547], [8.173, 5.967, 21.082], [11.87, 4.931, 21.009], [11.793, 8.511, 21.01], [12.018, 12.46, 21.078], [8.456, 9.887, 20.987], [15.581, 10.93, 21.028], [6.874, 4.741, 24.326], [10.526, 3.512, 24.33], [10.229, 7.241, 24.247], [10.056, 11.045, 24.236], [13.876, 6.006, 24.218], [13.653, 9.778, 24.237], [8.549, 6.051, 27.23], [12.171, 4.796, 27.23], [11.93, 8.56, 27.23], [11.688, 12.324, 27.23], [8.308, 9.814, 27.23], [15.31, 11.069, 27.23], [6.859, 4.796, 30.206], [10.481, 3.542, 30.206], [10.239, 7.305, 30.206], [9.998, 11.069, 30.206], [13.861, 6.051, 30.206], [13.62, 9.814, 30.206]]}, "structure_relaxed_by_DFT": {"cell_angstrom": [[7.243, -2.509, 0.0], [2.897, 10.036, 0.0], [0.0, 0.0, 35.706]], "elements": ["Re", "Re", "Re", "Re", "Re", "Re", "Re", "Re", "Re", "Re", "Re", "B", "B", "B", "B", "B", "B", "B", "B", "B", "B", "B", "B", "B", "B", "B", "B", "B", "B", "B", "B", "B", "B", "Re", "Re", "Re", "Re", "Re", "Re", "Re", "Re", "Re", "Re", "Re", "B", "B", "B", "B", "B", "B", "B", "B", "B", "B", "B", "B", "B", "B", "B", "B", "B", "B", "B", "B", "B", "B", "Re", "Re", "Re", "Re", "Re", "Re", "Re", "Re", "Re", "Re", "Re", "B", "B", "B", "B", "B", "B", "B", "B", "B", "B", "B", "B", "B", "B", "B", "B", "B", "B", "B", "B", "B", "B", "Re", "Re", "Re", "Re", "Re", "Re", "Re", "Re", "Re", "Re", "Re", "B", "B", "B", "B", "B", "B", "B", "B", "B", "B", "B", "B", "B", "B", "B", "B", "B", "B", "B", "B", "B", "B", "Na", "Na", "Na", "Na", "Na", "Na", "Na", "Na", "Na", "Na", "Na", "Na", "Na", "Na", "Na", "Na", "Na", "Na", "Na", "Na", "Na", "Na", "Na", "Na"], "positions_angstrom": [[2.892, 6.697, 18.267], [5.821, 6.674, 18.256], [1.436, 4.153, 18.24], [4.322, 4.2, 18.258], [7.253, 4.179, 18.274], [7.243, -0.834, 18.258], [2.925, 1.694, 18.258], [5.812, 1.669, 18.262], [8.712, 6.718, 18.244], [4.339, 9.199, 18.263], [4.325, -0.854, 18.254], [8.693, 3.342, 16.857], [4.346, 5.864, 16.854], [7.237, 0.831, 16.838], [2.9, 3.348, 16.84], [5.792, 3.352, 16.863], [5.792, -1.661, 16.843], [1.459, 0.84, 16.858], [4.352, 0.833, 16.855], [7.256, 5.849, 16.851], [2.901, 8.362, 16.848], [5.787, 8.356, 16.85], [2.897, 6.69, 16.135], [5.798, 6.687, 16.132], [1.449, 4.182, 16.124], [4.349, 4.186, 16.133], [7.245, 4.179, 16.138], [7.247, -0.839, 16.128], [2.902, 1.671, 16.132], [5.792, 1.677, 16.133], [8.694, 6.692, 16.126], [4.349, 9.201, 16.133], [4.343, -0.835, 16.13], [8.693, 3.346, 14.609], [4.346, 5.858, 14.609], [7.241, 0.835, 14.605], [2.899, 3.346, 14.605], [5.795, 3.347, 14.611], [5.794, -1.669, 14.605], [1.452, 0.837, 14.609], [4.349, 0.836, 14.608], [7.246, 5.851, 14.608], [2.9, 8.362, 14.607], [5.792, 8.361, 14.608], [2.899, 6.692, 13.101], [5.796, 6.691, 13.102], [1.45, 4.182, 13.102], [4.348, 4.183, 13.102], [7.245, 4.182, 13.102], [7.245, -0.836, 13.101], [2.9, 1.674, 13.101], [5.796, 1.674, 13.101], [8.694, 6.691, 13.102], [4.348, 9.2, 13.102], [4.347, -0.836, 13.101], [8.693, 3.346, 12.373], [4.348, 5.855, 12.373], [7.244, 0.837, 12.372], [2.899, 3.346, 12.372], [5.796, 3.347, 12.374], [5.796, -1.672, 12.372], [1.45, 0.837, 12.373], [4.347, 0.837, 12.373], [7.245, 5.855, 12.373], [2.899, 8.365, 12.372], [5.796, 8.364, 12.373], [2.897, 6.691, 10.878], [5.794, 6.691, 10.878], [1.449, 4.182, 10.878], [4.346, 4.182, 10.878], [7.243, 4.182, 10.878], [7.243, -0.836, 10.878], [2.897, 1.673, 10.878], [5.794, 1.673, 10.878], [8.692, 6.691, 10.878], [4.346, 9.2, 10.878], [4.346, -0.836, 10.878], [8.692, 3.345, 9.368], [4.346, 5.854, 9.368], [7.243, 0.836, 9.368], [2.898, 3.345, 9.368], [5.795, 3.345, 9.368], [5.795, -1.673, 9.368], [1.449, 0.836, 9.368], [4.346, 0.836, 9.368], [7.243, 5.854, 9.368], [2.898, 8.363, 9.368], [5.795, 8.363, 9.368], [2.898, 6.69, 8.676], [5.795, 6.69, 8.676], [1.449, 4.182, 8.676], [4.346, 4.182, 8.676], [7.244, 4.182, 8.676], [7.244, -0.837, 8.676], [2.898, 1.672, 8.676], [5.795, 1.672, 8.676], [8.692, 6.69, 8.676], [4.346, 9.2, 8.676], [4.346, -0.837, 8.676], [8.693, 3.345, 7.167], [4.347, 5.854, 7.167], [7.244, 0.836, 7.167], [2.898, 3.345, 7.167], [5.795, 3.345, 7.167], [5.795, -1.673, 7.167], [1.45, 0.836, 7.167], [4.347, 0.836, 7.167], [7.244, 5.854, 7.167], [2.898, 8.363, 7.167], [5.795, 8.363, 7.167], [8.693, 5.017, 5.5], [4.347, 7.526, 5.5], [7.244, 2.508, 5.5], [2.898, 5.017, 5.5], [5.795, 5.017, 5.5], [5.795, -0.001, 5.5], [1.45, 2.508, 5.5], [4.347, 2.508, 5.5], [7.244, 7.526, 5.5], [2.898, 10.036, 5.5], [2.898, -0.001, 5.5], [7.244, 4.181, 5.547], [2.898, 6.69, 5.547], [5.796, 1.672, 5.547], [1.45, 4.181, 5.547], [4.347, 4.181, 5.547], [4.347, -0.837, 5.547], [7.244, -0.837, 5.547], [2.898, 1.672, 5.547], [5.796, 6.69, 5.547], [8.693, 6.69, 5.547], [4.347, 9.199, 5.547], [8.226, 5.972, 21.102], [11.933, 4.917, 21.056], [11.846, 8.564, 21.045], [11.97, 12.443, 21.105], [8.378, 9.829, 21.055], [15.54, 10.955, 21.051], [6.879, 4.734, 24.276], [10.53, 3.516, 24.29], [10.223, 7.26, 24.185], [10.066, 11.031, 24.19], [13.858, 6.014, 24.183], [13.673, 9.769, 24.182], [8.549, 6.051, 27.18], [12.17, 4.796, 27.18], [11.929, 8.56, 27.18], [11.687, 12.324, 27.18], [8.307, 9.814, 27.18], [15.309, 11.069, 27.18], [6.859, 4.796, 30.157], [10.48, 3.542, 30.157], [10.239, 7.305, 30.157], [9.997, 11.069, 30.157], [13.86, 6.051, 30.157], [13.619, 9.814, 30.157]]}, "work_of_adhesion_is_capped": "The calculated work to part is larger than the metal's own work of cohesion, so the work of adhesion is the latter. The work to part is the interface's, and a margin of under about 0.1 J/m² doesn't settle which would break first.", "run_times": ["search of a film's placings with PET-MAD (156 atoms): 77 s on 16 vCPUs (AMD EPYC).", "r²SCAN+rVV10 relaxation of a slab, 5 runs (24 to 156 atoms): 21 to 462 s each on 16 vCPUs (AMD EPYC, Intel Xeon)."]}